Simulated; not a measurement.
{"formula": "Ga2Se3", "space_group": "Cc", "property": "an insulator's quasiparticle gap, as photoemission measures it", "method": {"name": "G₀W₀, starting from the crystal as relaxed in r²SCAN", "program": "dft", "settings": {"start": "HSE06"}, "as_run": ["G₀W₀ from HSE06, by the DFT code, on the structure that r²SCAN relaxed in the DFT code, with the screening's full dependence on frequency and without spin–orbit coupling or phonons."], "by_quantity": ["band gap, least direct gap: G₀W₀ from HSE06"], "in_general": "One step of many-body perturbation theory corrects a starting functional's band edges for screened exchange and correlation. Excitons, phonons and spin–orbit coupling, which usually lower absorption edges, are left out. Started from r²SCAN it averaged 0.1 eV above 24 simple solids' measured gaps, and started from HSE06 0.3, scattering by 0.2. From r²SCAN, shallow filled d levels left gaps too narrow, by 1.4 eV in CuCl and 0.5 in ZnO, probably partly because our basis is incomplete. The DFT code calculates the quasiparticle levels. Our own scripts extrapolate them in plane waves and k-points, interpolate the corrections onto the crystal's denser bands, and for heavy atoms may estimate spin–orbit coupling from its effect in r²SCAN."}, "notes": ["G₀W₀ from HSE06, by the DFT code, on the structure that r²SCAN relaxed in the DFT code, with the screening's full dependence on frequency and without spin–orbit coupling or phonons."], "values": {"band_gap_by_G₀W₀_from_HSE06_in_eV": 2.65, "least_direct_gap_by_G₀W₀_from_HSE06_in_eV": 2.65, "excess_of_the_least_direct_gap_over_the_band_gap_by_G₀W₀_from_HSE06_in_eV": 0}, "structure": {"cell": {"a": 6.727, "b": 11.829, "c": 6.696, "beta": 108.6}, "sites": [["Ga", "4a", 0, 0.085, 0], ["Ga", "4a", 0.032, 0.2514, 0.5036], ["Se", "4a", 0.1342, 0.4146, 0.3631], ["Se", "4a", 0.145, 0.2565, 0.8898], ["Se", "4a", 0.1617, 0.0782, 0.3849]], "relaxed_in": "r²SCAN", "starting_structure": "a measured one from the Crystallography Open Database"}, "notes_on_the_results": {"notes": ["Band gap by G₀W₀: 2.65 eV, direct, at Γ.", "In HSE06, G₀W₀'s two edge states lie 2.11 eV apart. With bare exact exchange in place of HSE06's exchange and correlation they would lie 7.8 eV apart, so screening takes back 5.1 eV. The quasiparticles' weights Z are 0.78 at the top and 0.81 at the bottom.", "Convergence: 24 k-points, with the screening and the empty bands cut off at 100 eV, give an unconverged 2.64 eV. Extrapolating the mesh, from 12 and 24 points, changes that by +0.03 eV. Extrapolating the basis, by runs with harder PAW files and cutoffs of up to 260 eV on a coarser mesh, from r²SCAN, and by a remainder that is fitted to higher cutoffs in small cells, changes it by −0.02 eV. The numerical error is about ±0.06 eV, mostly from the basis.", "Spin–orbit coupling narrows r²SCAN's gap by 0.05 eV."], "on_the_method": {"caveats": ["The numerical error is about ±0.06 eV, mostly from the basis."], "uncertainty_of_the_calculation": {"band gap": "0.06 eV"}}}, "run_times": {"this_calculation": ["G₀W₀@HSE06 quasiparticle energies with their ground state (10 atoms, 12 k-points, 647 bands, 100 eV screening cutoff): 1.9 min on 4 vCPUs (AMD EPYC).", "G₀W₀@HSE06 quasiparticle energies with their ground state (10 atoms, 24 k-points, 647 bands, 100 eV screening cutoff): 66 s on 16 vCPUs (AMD EPYC).", "G₀W₀@r²SCAN quasiparticle energies with their ground state, 3 runs (10 atoms, 4 k-points): from 10 s (647 bands, 100 eV screening cutoff) to 47 s (1,305 bands, 165 eV screening cutoff) on 4 vCPUs (AMD EPYC), summing to 84 s.", "G₀W₀@r²SCAN quasiparticle energies with their ground state (10 atoms, 4 k-points, 2,494 bands, 260 eV screening cutoff): 31 s on 16 vCPUs (AMD EPYC).", "r²SCAN single point with band energies, 2 runs (10 atoms, 36 k-points): 10 s (bands at 1 k-point) and 20 s (bands at 9 k-points) on 4 vCPUs.", "r²SCAN+SOC single point with band energies (10 atoms, 36 k-points, with a search for the band edges over many further k-points): 43 s on 16 vCPUs (Intel Xeon).", "Together these used 52 vCPU-minutes."]}}